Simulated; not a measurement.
{"formula": "Y2Ni4RuGa3", "space_group": "P-4m2", "property": "magnetic ground state among collinear orders", "method": {"name": "r²SCAN", "program": "dft", "known_error": "On metals of V to Ni other than oxides and halides in our tests, it told rightly whether a magnet has a net moment or is an antiferromagnet in 82 of 96, made strong magnets' net moments 14% too large on average, and gave moments to 13 of 22 that have no magnetic order. Its competing phases and elements may have used any of our builds. Put on one zero, their energies agreed within 0.13 meV per atom in nine of ten, but about one magnetic run in fifty ended in another state."}, "notes": ["The moments are spins alone, and a site's is that within a sphere whose radius is about 0.4 of its atom's shortest bond.", "A label such as Ni1 counts that element's sites, in the structure's order.", "The polarisation is averaged over about 0.1 eV, and is negative since it favours the spin of the negative moments.", "Moments that are too large can reverse the polarisation's sign, as they do in iron.", "In our tests r²SCAN made most magnetic metals' net moments too large, a few by over half. A weak moment can be several times too large, and even a large one may not be real."], "caution": "Some of these results are doubtful; see the notes after them.", "structure": {"cell": {"a": 3.914, "c": 10.287}, "sites": [["Y", "2g", 0, 0.5, 0.2516], ["Ni", "1a", 0, 0, 0], ["Ni", "1b", 0.5, 0.5, 0], ["Ni", "2g", 0, 0.5, 0.6392], ["Ru", "1c", 0.5, 0.5, 0.5], ["Ga", "1d", 0, 0, 0.5], ["Ga", "2g", 0, 0.5, 0.8701]], "relaxed_in": "r²SCAN", "starting_structure": "a calculated one from the Alexandria database"}, "values": {"magnetic_order": "ferrimagnetic", "kind_of_order_is_decided_in_this_method": false, "net_moment_μB_per_formula_unit": 0.01, "magnetisation_T": 0.001, "site_moments_μB": {"Ni1": 0.19, "Ni2": 0.21, "Ni3": -0.1, "Ru": -0.22}, "spin_polarisation_at_fermi_level_percent": -2, "list_of_orders": [{"order": "the ground state's order (spins opposed in none of the Ni2–Ni2 pairs at 3.91 Å and all of the Ni2–Ru pairs at 5.14 Å)", "energy_meV_per_magnetic_atom": 0}, {"order": "spins opposed in none of the Ni2–Ni2 pairs at 3.91 Å and half of the Ni2–Ru pairs at 5.14 Å", "energy_meV_per_magnetic_atom": 1.1}, {"order": "spins opposed in all of the Ni2–Ni2 pairs at 3.91 Å (0.2 μB on only half of the Ni and no moment on Ru)", "energy_meV_per_magnetic_atom": 3.0}]}, "ground_state": {"method": "r²SCAN", "program": "dft", "energy_above_hull_meV_per_atom": 49}, "notes_on_the_results": {"notes": ["Another order lies about as low in the rougher runs, and the net moment is small, so the kind of order isn't decided.", "By their coarse meshes of k-points, the list's energies can be several meV off.", "Spins are parallel out to 3.91 Å, and opposed in all of the Ni2–Ru pairs at 5.14 Å and in none of the Ni1–Ni1 pairs at 5.53 Å. DFT often gives a metal weak moments that the real one lacks, so this one's may not be real.", "This is the lowest state found from 14 collinear starts. The list's distances and energies, per magnetic atom, are from rougher runs with fewer k-points, on the structure relaxed from parallel spins. Some spins of a parallel start turned over by themselves, so there is no relaxed parallel state to compare with. The list leaves out the state without moments, which lies at +6.9. The atoms that count as magnetic here are half of the Ni and all of the Ru."]}}